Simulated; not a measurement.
{"formula": "YSn4", "space_group": "Imma", "property": "electric field gradients and quadrupole couplings", "method": {"name": "r²SCAN", "program": "dft", "known_error": "In our tests on 74 crystals, 83 quadrupole couplings of various elements lay typically 10% from the measured ones, and within 25% four times in five, though small ones can be far off."}, "notes": ["The gradients are for atoms at rest. Vzz is the tensor's principal value of largest size. A site's number counts its element's sites in the structure's order.", "Spin–orbit coupling is left out, which can move the gradients at and beside Sn. In our tests it moved some heavy elements' by next to nothing, and Bi's in Bi₂Se₃ by over half.", "The remaining notes are on the crystal's structure and ground state.", "r²SCAN puts grey tin, the reference for Sn, about 0.1 eV per atom too far below white tin, the metal (against the real difference in Mehl et al., arXiv:2010.07168). So a metal's formation energy can be about 0.1 eV too high for each Sn atom, as our fit to measured intermetallics also finds, with a wide scatter. That changes its energy above the hull only where elemental Sn is a competing phase."], "caution": "Some of these results are doubtful; see the notes after them.", "structure": {"cell": {"a": 4.492, "b": 6.441, "c": 18.457}, "sites": [["Y", "4e", 0, 0.25, 0.4101], ["Sn", "4a", 0, 0, 0], ["Sn", "4e", 0, 0.25, 0.5967], ["Sn", "8h", 0, 0.0096, 0.8079]], "relaxed_in": "r²SCAN", "starting_structure": "a calculated one from the Alexandria database"}, "values": {"sites": {"Y": {"Vzz_1e21_V_per_m2": 3.59, "asymmetry": 0.85}, "Sn1": {"Vzz_1e21_V_per_m2": 18.7, "asymmetry": 0.01, "Vzz_axis": "at 43° to its shortest bond (to Sn)"}, "Sn2": {"Vzz_1e21_V_per_m2": -16.6, "asymmetry": 0.45, "Vzz_axis": "along b (towards a neighbouring Y)"}, "Sn3": {"Vzz_1e21_V_per_m2": 9.86, "asymmetry": 0.11, "Vzz_axis": "at 55° to its shortest bond (to Sn)"}}}, "ground_state": {"method": "r²SCAN", "program": "dft", "energy_above_hull_meV_per_atom": 109, "magnetic_order": "none"}, "notes_on_the_results": {"notes": ["By Löwdin's projections, Sn1's p orbital along the axis of Vzz holds 0.72 electrons, and the two across it 0.94 each on average; Sn2's p orbital along the axis of Vzz holds 0.97 electrons, and the two across it 0.77 each on average; Sn3's p orbital along the axis of Vzz holds 0.75 electrons, and the two across it 0.88 each on average. These counts move charge from anions to cations, so they compare only between sites with like neighbours, and to about 0.03 electron. In our tests such counts followed large changes of a gradient, but not always those of about 10%.", "At Y, a coarser mesh of k-points may change the gradient by up to a quarter, or by 0.04 × 10²¹ V/m² where it is small.", "Where the asymmetry is near 1, Vzz's sign and axis say little."]}, "run_times": {"this_property": ["r²SCAN single point with electric field gradients, 2 runs (10 atoms): 17 s (768 k-points) and 28 s (1,620 k-points) on 16 vCPUs (AMD EPYC).", "r²SCAN single point (10 atoms, 384 k-points): 44 s on 4 vCPUs (AMD EPYC).", "Together these used 15 vCPU-minutes."]}}